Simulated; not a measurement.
{"formula": "MgTiF6", "space_group": "Fm-3m", "property": "relaxed structure and formation energy", "method": {"name": "r²SCAN", "program": "dft", "known_error": "On oxides and halides in our tests, it missed measured formation enthalpies by 0.07 eV per atom and volumes by 1% on average. Its competing phases and elements may have used any of our builds. Put on one zero, their energies agreed within 0.13 meV per atom in nine of ten, but about one magnetic run in fifty ended in another state."}, "notes": ["The hull is built from a list of measured and predicted phases of these elements, in the same method. Most of those were relaxed by a learned potential and then loosely by DFT, which in a few left the potential's cell as it was.", "In our tests the cohesive energies of 22 transition metals missed by 0.4 eV per atom on average, and a compound carries its elements' errors in proportion.", "The formation energy is relative to hcp Mg, ω-Ti (lower in r²SCAN than its usual form) and F₂ molecules.", "The gap of a halide in r²SCAN is typically 25 to 35% too narrow, by our tests."], "caution": "Some of these results are doubtful; see the notes after them.", "values": {"formation_energy_eV_per_atom": -3.763, "energy_above_hull_meV_per_atom": 0, "cohesive_energy_eV_per_atom": 5.22, "band_gap_eV": 5.19, "gap_is_direct": true, "least_direct_gap_eV": 5.19, "density_g_per_cm3": 2.72, "volume_Å3_per_atom": 14.2, "magnetic_order": "none", "dimensions_of_bonding": 3, "is_polar": false, "nearest_neighbours_Å": {"Ti–F": 1.87, "Mg–F": 1.98}, "neighbours": {"Mg": "6 F at 1.98 Å [MgF₆ octahedron]", "Ti": "6 F at 1.87 Å [TiF₆ octahedron]", "F": "1 Ti at 1.87 Å and 1 Mg at 1.98 Å"}, "shortest_distances_of_other_pairs_Å": {"Mg–Ti": 3.84}, "lowest_mixture_of_other_formulas": [{"formula": "TiF4", "space_group": "Pnma", "share_of_atoms": 0.625, "formation_energy_eV_per_atom": -3.623, "structure_is_from": "the Materials Project"}, {"formula": "MgF2", "space_group": "P4_2/mnm", "share_of_atoms": 0.375, "formation_energy_eV_per_atom": -3.835, "structure_is_from": "the Materials Project"}], "energy_above_that_mixture_meV_per_atom": -60}, "structure": {"cell": {"a": 7.688}, "sites": [["Mg", "4a", 0, 0, 0], ["Ti", "4b", 0.5, 0.5, 0.5], ["F", "24e", 0.2571, 0, 0]], "relaxed_in": "r²SCAN", "before_relaxation": {"source": "a calculated one from the Alexandria database", "space_group": "Fm-3m", "cell": {"a": 7.779}, "sites": [["Mg", "4a", 0, 0, 0], ["Ti", "4b", 0.5, 0.5, 0.5], ["F", "24e", 0.2574, 0, 0]]}}, "notes_on_the_results": {"notes": ["A learned potential took the relaxation's first steps, and DFT finished it. Its relaxation looked for no distortion of lower symmetry, except any that an order of spins or orbitals brings. A separate calculation of its harmonic phonons, in the same method, gave an imaginary mode. That may mean that the crystal would distort at 0 K. These values are for the structure as given.", "Through its 6 F, Mg shares corners with 6 Ti. Through its 6 F, Ti shares corners with 6 Mg.", "Another structure of this formula, one from the Materials Project in space group R-3, lies 2 meV per atom below the crystal, which counts as a tie, and its volume is about 4% smaller.", "The relaxed crystal is itself among the listed phases, one built by analogy with a form of CaTiF₆.", "No moments survive from a start with parallel spins.", "The band gap is direct, at Γ."]}, "run_times": {"relaxation_and_ground_state": ["The learned potential PET-MAD, first guess at the structure, which DFT may not use (8 atoms): 18 s on 4 vCPUs (AMD EPYC).", "r²SCAN single point, 2 runs (8 atoms): 5 s (7×7×7 k-mesh) and 7 s (5×5×5 k-mesh, spin-polarised) on 4 vCPUs (AMD EPYC).", "r²SCAN relaxation (8 atoms, 5×5×5 k-mesh, 6 steps): 7 s on 4 vCPUs (AMD EPYC).", "r²SCAN single point with band energies, 2 runs (8 atoms, 5×5×5 k-mesh): 5 s (bands at 2 k-points) and 6 s (bands at 29 k-points) on 4 vCPUs (AMD EPYC).", "Together these used 3.2 vCPU-minutes."]}}